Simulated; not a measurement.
{"formula": "CrTa2O5N", "space_group": "P1", "property": "orbital make-up of the electronic states", "method": {"name": "r²SCAN+U (U = 1 eV on Cr), with Löwdin's projections of the states", "program": "our DFT code", "known_error": "In our tests on eleven compounds of Cr to Ni, VASP's U, which acts on other orbitals than our DFT code's, gave the d states 1 to 9 points more of the valence edge, in one made the lowest empty state another band's, and moved the d states' centre up by up to 0.4 eV and the anion's p down by up to 0.6 in the five where those were compared, while another choice of orbitals often changes a share by 10 to 60% of itself."}, "notes": ["Our DFT code projects the states on free atoms' orbitals, made orthogonal by Löwdin's method, and our own script averages over energy, so counts and shares are approximate.", "A shell's centre is the mean energy of the middle 80% of its filled states, over all its element's atoms, and its marks are the means around their 10% and 90% points. Its count includes its share of the bonds, so a formally empty shell has one too.", "What a shell has below the lowest energy that is counted, as in the 2s bands of N, O and F, is left out, so its count can be short.", "Energies are from the valence-band top, and states are counted down to −12 eV. A shell may have gaps between its marks, so its centre is a mean and needn't be a level. Weight in a distant band can pull a mark far out, and the centre too.", "The U lowers the filled states of the shell that it acts on and raises the empty ones, so these figures depend on its size.", "The shares of the highest filled and the lowest empty state are means over any states that are degenerate with them. Those within 0.3 eV can differ, since a flatter band nearby can outweigh that state.", "The rest of the states lies in shells that aren't named, such as most elements' outer s, or in no orbital, as between the atoms. Most metals' empty p shells aren't projected on, so their neighbours' counts and shares take in part of that weight.", "These states are calculated without spin–orbit coupling, which would split Ta 5d.", "The remaining notes are on the crystal's structure and ground state.", "In our tests on oxides, the gap in r²SCAN with a U missed measured ones by 0.5 eV on average, and was about as often too wide as too narrow.", "r²SCAN+U can choose the wrong magnetic order, or give one to a crystal that really has none."], "structure": {"cell": {"a": 4.701, "b": 4.701, "c": 9.16, "alpha": 89.79, "beta": 89.93, "gamma": 89.72}, "sites": [["Cr", "1a", 0, 0, 0], ["Cr", "1a", 0.4988, 0.5019, 0.499], ["Ta", "1a", 0.0003, 0.99, 0.337], ["Ta", "1a", 0.0157, 0.0013, 0.6788], ["Ta", "1a", 0.504, 0.4741, 0.8358], ["Ta", "1a", 0.5088, 0.4871, 0.1606], ["O", "1a", 0.1923, 0.1965, 0.4982], ["O", "1a", 0.1949, 0.1954, 0.172], ["O", "1a", 0.2998, 0.6983, 0.335], ["O", "1a", 0.3068, 0.7001, 0.6635], ["O", "1a", 0.3089, 0.6955, 0.0016], ["O", "1a", 0.6945, 0.3039, 0.3333], ["O", "1a", 0.6986, 0.3063, 0.6637], ["O", "1a", 0.7991, 0.8036, 0.4955], ["O", "1a", 0.802, 0.8029, 0.1735], ["O", "1a", 0.8043, 0.8049, 0.8299], ["N", "1a", 0.1966, 0.198, 0.833], ["N", "1a", 0.6996, 0.3025, 0.0027]], "relaxed_in": "r²SCAN+U (U = 1 eV on Cr)", "starting_structure": "a calculated one from the Alexandria database"}, "values": {"filled_shells": {"Cr 3d": {"electrons_per_atom": 4.1, "centre_eV": -2.42, "lower_mark_eV": -5.4, "upper_mark_eV": -0.6}, "Ta 5d": {"electrons_per_atom": 2.3, "centre_eV": -4.58, "lower_mark_eV": -6.3, "upper_mark_eV": -1.8}, "O 2p": {"electrons_per_atom": 4.9, "centre_eV": -3.78, "lower_mark_eV": -6.0, "upper_mark_eV": -1.6}, "N 2p": {"electrons_per_atom": 4.1, "centre_eV": -2.43, "lower_mark_eV": -5.1, "upper_mark_eV": -0.5}}, "shares_within_0.3_eV_of_the_valence_band_top_percent": {"N 2p": 39, "Cr 3d": 25, "O 2p": 22, "Ta 5d": 11, "the rest": 2}, "shares_within_0.3_eV_of_the_conduction_band_bottom_percent": {"Ta 5d": 48, "Cr 3d": 36, "O 2p": 7, "N 2p": 2, "the rest": 7}, "shares_of_the_highest_filled_state_percent": {"N 2p": 34, "Cr 3d": 33, "O 2p": 19, "Ta 5d": 12, "the rest": 2}, "shares_of_the_lowest_empty_state_percent": {"Ta 5d": 48, "Cr 3d": 42, "O 2p": 3, "N 2p": 1, "the rest": 5}}, "ground_state": {"method": "r²SCAN+U", "program": "our DFT code", "energy_above_hull_meV_per_atom": 45, "magnetic_order": "antiferromagnetic"}, "run_times": {"this_property": ["Our DFT code, r²SCAN+U single point with density of states (36 atoms, 54 k-points, 504-point k-mesh for the density of states, spin-polarised): 4.8 min on 16 vCPUs (AMD EPYC)."]}}